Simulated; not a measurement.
{"formula": "K2TcI2Cl4", "space_group": "C2/m", "property": "band gap", "method": {"name": "HSE06, without phonons or spin–orbit coupling", "program": "dft", "known_error": "In our one test on a magnet of a 4d or 5d metal HSE06's gap was about 2 eV wider than the measured one, and in 44 magnetic insulators of 3d metals it missed by 0.7 eV on average."}, "notes": ["Whether the gap is direct is judged in the zone of the magnetic cell, which is twice as large as the crystal's primitive cell and folds its bands.", "Excitations within a partly filled d shell can absorb light far below this gap.", "Spin–orbit coupling, which is left out, may change this gap.", "The remaining notes are on the crystal's structure and ground state.", "r²SCAN+rVV10 can choose the wrong magnetic order, or give one to a crystal that really has none."], "structure": {"cell": {"a": 12.446, "b": 7.162, "c": 7.478, "beta": 124.71}, "sites": [["K", "4i", 0.2526, 0, 0.7955], ["Tc", "2a", 0, 0, 0], ["I", "4i", 0.2609, 0, 0.3308], ["Cl", "8j", 0.0369, 0.233, 0.8164]], "relaxed_in": "r²SCAN+rVV10", "starting_structure": "a calculated one from the Alexandria database"}, "values": {"band_gap_eV": 2.52, "gap_type": "indirect", "least_direct_gap_eV": 2.61, "band_gap_with_spin_orbit_eV": null}, "ground_state": {"method": "r²SCAN+rVV10", "program": "dft", "energy_above_hull_meV_per_atom": 18, "band_gap_eV": 1.73, "band_gap_with_spin_orbit_eV": 1.61, "magnetic_order": "antiferromagnetic"}, "notes_on_the_results": {"notes": ["HSE06 with spin–orbit coupling isn't set up here for magnets. The change that the coupling makes in r²SCAN+rVV10 would leave a gap of 2.39 eV, but what it does to this partly filled shell there needn't hold in HSE06."]}, "run_times": {"this_property": ["HSE06 single point with band energies (18 atoms, 18 k-points, bands at 7 k-points, spin-polarised): 98 s on 16 vCPUs (Intel Xeon)."]}}